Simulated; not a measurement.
{"material": "amorphous Al₈₀Y₁₂Sc₈ oxide", "family": "amorphous high-κ oxides", "design": {"base": "Al", "second": "Sc", "second_percent": 8, "third": "Y", "third_percent": 12, "fourth": null, "fourth_percent": 0, "nitrogen": 0}, "nominal_atomic_percent": {"Al": 32.0, "O": 60.0, "Sc": 3.2, "Y": 4.8}, "method": "One cell of this glass, which learned potentials quenched from the melt and DFT then relaxed. One cell's values scatter about the glass's. Springs kept the hot anions from pairing. So fast a quench leaves more disorder than a real glass has, and the composition may really crystallise or unmix. VASP then calculated the cells in r²SCAN+rVV10 at one k-point, without spin. A cell counts as relaxed if no force is over 0.15 eV/Å. A learned potential proposes how the ions follow a strain or a field, and directions in which it slides are pinned. That can leave one cell's modulus a fifth too high. The moduli are Voigt's averages, an upper bound. Neighbours are counted within 1.32 times the cation's usual distance to its three nearest anions, and their means are over the cations. The mean bond length averages each kind of bond's median. The formation energy is from the elements' crystals and molecules, whose runs had their own cutoff and k-meshes, with no correction. The electrons' responses are plain r²SCAN's. The spectrum is of independent electrons on a finer mesh, with the empty bands raised by HSE06's shift. Tauc's line is fitted where α is 30,000 to 200,000 per cm, and no gap is given where it ends well below the cells' lowest transitions. The index is at 633 nm, from ε∞ in a finite field, with that spectrum's dispersion.", "check_against_measurements": {"summary": "Against measurements on dense films and bulk glasses of oxides and oxynitrides, this method's mean error, and its root-mean-square error in a change, were: density 1% low and 5% (45 cases); Young's modulus 18% low and 21% (29 cases); index 1% high and 3% (34 cases); dielectric constant κ 3% low and 37% (76 cases); Tauc gap 13% low and 23% (31 cases, and 1 with no value). Over amorphous materials of all sorts, they were 1% high and 2% for 50 bond lengths, and 1% high and 13% for 53 coordination numbers. No formation energy or thermal conductivity was compared.", "properties": {"density": {"bar": "met", "least_change_taken_as_resolved": "12%"}, "Young's modulus": {"bar": "missed, with an error in a change of 21% (23% among films), against a bar of 11% and 64% for predicting no change", "least_change_taken_as_resolved": "26%"}, "refractive index": {"bar": "missed, with an error in a change of 4.1% among films, against a bar of 3.5% and 19% for predicting no change", "least_change_taken_as_resolved": "7%"}, "dielectric constant κ": {"bar": "missed, with an error in a change of 37% (45% among films), against a bar of 15% and 90% for predicting no change", "least_change_taken_as_resolved": "57%"}, "Tauc gap": {"bar": "missed, with an error in a change of 23%, against a bar of 9% and 39% for predicting no change", "least_change_taken_as_resolved": "26%"}, "mean bond length": {"bar": "missed, with an error in a change of 2.7% among films, against a bar of 2% and 22% for predicting no change", "least_change_taken_as_resolved": "4%"}, "mean coordination number": {"bar": "missed, with an error in a change of 13% (15% among films), against a bar of 10% and 69% for predicting no change", "least_change_taken_as_resolved": "17%"}}}, "atoms_in_the_cell": {"Al": 32, "O": 60, "Sc": 3, "Y": 5}, "density_g_per_cm3": 3.651, "youngs_modulus_gpa": 150.59, "mean_coordination": 4.975, "mean_bond_length_angstrom": 1.924, "formation_energy_ev_per_atom": -3.377, "static_dielectric_constant": 11.773, "refractive_index": 1.771, "tauc_gap_ev": 6.244, "bulk_modulus_gpa": 106.345, "shear_modulus_gpa": 59.569, "electronic_dielectric_constant": 3.081, "hse06_gap_between_levels_at_gamma_ev": 5.622, "failures": [], "structure_from_the_learned_potential": {"cubic_cell_side_angstrom": 10.309, "positions_angstrom": {"Al": [[0.051, 1.891, 1.855], [7.127, 4.61, 4.492], [5.75, 6.572, 10.121], [9.771, 4.498, 3.302], [9.039, 3.544, 0.111], [2.764, 0.131, 8.506], [0.113, 9.852, 3.948], [2.157, 1.588, 4.052], [9.701, 8.841, 6.731], [1.192, 2.495, 8.885], [8.754, 3.501, 7.191], [3.828, 4.95, 1.443], [2.252, 5.744, 4.46], [1.726, 3.731, 6.309], [0.733, 6.415, 7.317], [0.075, 1.471, 6.549], [3.022, 9.424, 2.539], [7.273, 9.178, 8.916], [6.118, 2.754, 1.726], [5.774, 3.898, 6.787], [8.987, 6.682, 9.723], [6.896, 2.162, 9.337], [5.029, 0.192, 0.382], [3.047, 7.949, 0.184], [4.225, 3.679, 3.974], [3.762, 6.472, 7.834], [7.528, 5.495, 1.782], [5.098, 0.689, 4.041], [8.305, 7.52, 4.082], [3.082, 2.162, 1.162], [1.564, 5.261, 10.024], [7.396, 8.502, 1.505]], "O": [[5.283, 2.03, 0.156], [8.942, 8.194, 0.727], [2.636, 6.288, 0.881], [4.44, 10.219, 9.099], [5.671, 3.717, 5.031], [6.731, 4.256, 2.698], [6.169, 0.639, 5.418], [7.429, 4.548, 6.563], [8.224, 3.252, 8.807], [4.267, 9.423, 3.972], [3.811, 7.201, 6.259], [2.143, 8.951, 9.287], [7.557, 2.604, 0.68], [1.737, 2.1, 2.388], [9.86, 8.296, 3.581], [10.167, 1.411, 0.205], [1.083, 5.422, 5.919], [8.808, 6.034, 2.945], [9.387, 6.25, 7.972], [2.437, 7.448, 3.916], [6.335, 8.742, 7.448], [4.909, 5.107, 7.722], [2.125, 5.935, 8.391], [0.351, 6.548, 10.309], [8.687, 3.736, 4.45], [0.437, 3.879, 9.78], [5.192, 4.953, 0.238], [5.632, 2.574, 7.91], [1.181, 2.229, 5.327], [8.358, 5.236, 0.298], [4.16, 8.363, 1.547], [9.665, 3.489, 1.893], [6.541, 9.505, 0.374], [1.05, 5.18, 3.266], [9.969, 10.23, 5.639], [7.084, 0.597, 8.634], [0.937, 0.843, 8.02], [3.833, 1.894, 4.301], [1.857, 10.139, 3.924], [4.044, 5.434, 3.19], [3.366, 10.246, 6.81], [7.184, 8.63, 3.228], [3.793, 0.55, 1.67], [9.643, 0.835, 3.071], [8.61, 7.861, 5.787], [0.98, 8.083, 6.729], [4.318, 3.232, 2.178], [6.464, 6.898, 1.477], [1.63, 8.947, 1.472], [2.997, 4.231, 5.111], [2.601, 3.243, 7.812], [9.045, 9.015, 8.378], [6.831, 6.374, 4.633], [2.814, 3.911, 0.358], [7.207, 7.179, 9.261], [2.568, 1.612, 9.775], [4.34, 7.279, 9.331], [0.206, 3.258, 7.309], [8.651, 1.919, 6.426], [6.271, 1.433, 2.919]], "Sc": [[5.483, 0.229, 7.278], [4.131, 3.425, 9.082], [2.738, 8.731, 5.644]], "Y": [[7.233, 6.803, 6.998], [5.057, 7.416, 3.463], [7.952, 1.452, 4.448], [0.195, 9.641, 10.006], [0.662, 7.097, 2.134]]}}, "structure_relaxed_by_dft": {"cubic_cell_side_angstrom": 10.3, "positions_angstrom": {"Al": [[0.046, 1.895, 1.843], [7.126, 4.602, 4.489], [5.749, 6.579, 10.121], [9.767, 4.493, 3.304], [9.029, 3.553, 0.106], [2.754, 0.131, 8.498], [0.112, 9.846, 3.936], [2.153, 1.588, 4.044], [9.696, 8.832, 6.724], [1.174, 2.482, 8.895], [8.748, 3.498, 7.179], [3.827, 4.941, 1.444], [2.263, 5.729, 4.455], [1.724, 3.721, 6.31], [0.735, 6.407, 7.314], [0.072, 1.467, 6.543], [3.025, 9.415, 2.532], [7.268, 9.165, 8.91], [6.114, 2.756, 1.727], [5.773, 3.893, 6.775], [8.983, 6.687, 9.717], [6.895, 2.164, 9.327], [5.026, 0.2, 0.381], [3.042, 7.94, 0.181], [4.226, 3.667, 3.971], [3.764, 6.473, 7.823], [7.521, 5.493, 1.785], [5.097, 0.684, 4.037], [8.295, 7.515, 4.08], [3.077, 2.157, 1.158], [1.564, 5.262, 10.016], [7.384, 8.509, 1.515]], "O": [[5.274, 2.037, 0.153], [8.925, 8.196, 0.72], [2.64, 6.273, 0.878], [4.427, 10.222, 9.092], [5.672, 3.705, 5.023], [6.721, 4.251, 2.694], [6.161, 0.645, 5.419], [7.426, 4.543, 6.547], [8.216, 3.257, 8.796], [4.262, 9.415, 3.97], [3.805, 7.189, 6.24], [2.14, 8.932, 9.269], [7.549, 2.605, 0.678], [1.73, 2.101, 2.383], [9.846, 8.293, 3.571], [10.16, 1.43, 0.184], [1.091, 5.411, 5.919], [8.799, 6.027, 2.95], [9.383, 6.244, 7.971], [2.435, 7.442, 3.912], [6.323, 8.734, 7.436], [4.908, 5.104, 7.712], [2.131, 5.93, 8.385], [0.356, 6.555, 0.005], [8.686, 3.729, 4.449], [0.436, 3.889, 9.772], [5.194, 4.958, 0.241], [5.632, 2.574, 7.906], [1.175, 2.228, 5.319], [8.348, 5.242, 0.299], [4.153, 8.341, 1.55], [9.65, 3.491, 1.89], [6.518, 9.49, 0.373], [1.057, 5.169, 3.265], [9.967, 10.22, 5.627], [7.076, 0.592, 8.636], [0.941, 0.83, 8.005], [3.83, 1.885, 4.289], [1.855, 10.134, 3.91], [4.023, 5.42, 3.195], [3.361, 10.237, 6.8], [7.175, 8.638, 3.238], [3.793, 0.548, 1.669], [9.631, 0.836, 3.054], [8.609, 7.846, 5.783], [0.983, 8.07, 6.718], [4.315, 3.229, 2.172], [6.463, 6.897, 1.484], [1.636, 8.941, 1.466], [2.997, 4.211, 5.113], [2.6, 3.227, 7.811], [9.038, 9.006, 8.368], [6.825, 6.365, 4.627], [2.815, 3.901, 0.353], [7.201, 7.183, 9.257], [2.543, 1.59, 9.78], [4.34, 7.274, 9.32], [0.206, 3.242, 7.31], [8.637, 1.909, 6.427], [6.263, 1.427, 2.911]], "Sc": [[5.47, 0.231, 7.28], [4.131, 3.435, 9.069], [2.731, 8.724, 5.633]], "Y": [[7.227, 6.795, 6.992], [5.045, 7.406, 3.477], [7.943, 1.444, 4.449], [0.198, 9.633, 9.998], [0.67, 7.092, 2.142]]}}, "run_times": ["melt and quench on the learned potential PET-MAD-S 1.6 (with VASP's single points, to correct its pressure), 6 runs (100 atoms): 5,912 to 10,667 s each on 4 vCPUs (AMD EPYC).", "r²SCAN+rVV10 relaxation in VASP, 6 runs (100 atoms): 298 to 486 s each on 16 vCPUs (AMD EPYC, Intel Xeon).", "r²SCAN response to a field in VASP, 4 runs (100 atoms): 882 to 1,524 s each on 16 vCPUs (AMD EPYC, Intel Xeon).", "r²SCAN+rVV10 force constants in VASP, 4 runs (100 atoms): 477 to 748 s each on 16 vCPUs (AMD EPYC).", "r²SCAN+rVV10 elastic constants in VASP, 6 runs (100 atoms): 839 to 1,272 s each on 16 vCPUs (AMD EPYC, Intel Xeon).", "HSE06 levels in VASP, 4 runs (100 atoms): 109 to 218 s each on 16 vCPUs (AMD EPYC, Intel Xeon).", "r²SCAN optical spectrum in VASP, 4 runs (100 atoms): 383 to 619 s each on 16 vCPUs (AMD EPYC, Intel Xeon)."]}